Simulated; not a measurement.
{"formula": "Pd8AlSe2", "space_group": "C2/m", "property": "orbital make-up of the electronic states", "method": {"name": "r²SCAN, with Löwdin's projections of the states", "program": "our DFT code", "known_error": "In our tests on 61 crystals, our DFT code and VASP agreed within 0.05 eV on a centre and 1 point on a share nine times in ten, but another choice of orbitals often changes a share by 10 to 60% of itself, and typically moves a centre by 0.1 eV, or by 0.3 for an early metal's d and 0.7 for a metal's p."}, "notes": ["Our DFT code projects the states on free atoms' orbitals, made orthogonal by Löwdin's method, and our own script averages over energy, so counts and shares are approximate.", "A shell's centre is the mean energy of the middle 80% of its filled states, over all its element's atoms, and its marks are the means around their 10% and 90% points. Its count includes its share of the bonds, so a formally empty shell has one too.", "Energies are from the Fermi level, and states are counted down to −12 eV, or −17 for Al 3p and Se 4p. A shell may have gaps between its marks, so its centre is a mean and needn't be a level. Weight in a distant band can pull a mark far out, and the centre too.", "Densities of states are of both spins, and are converged to about 5%, except beside narrow peaks and in dips. Those at the Fermi level are averaged over about 0.1 eV, so beside a steep edge they take in its tail.", "The rest of the states lies in shells that aren't named, such as most elements' outer s, or in no orbital, as between the atoms. Most metals' empty p shells aren't projected on, so their neighbours' counts and shares take in part of that weight.", "These states are calculated without spin–orbit coupling, which would split Se 4p."], "caution": "The crystal's structure or ground state is in some doubt; see the notes after the results.", "values": {"filled_shells": {"Pd 4d": {"electrons_per_atom": 9.3, "centre_eV": -2.77, "lower_mark_eV": -5.0, "upper_mark_eV": -1.0}, "Al 3p": {"electrons_per_atom": 2.0, "centre_eV": -3.68, "lower_mark_eV": -5.7, "upper_mark_eV": -0.9}, "Se 4p": {"electrons_per_atom": 4.2, "centre_eV": -5.47, "lower_mark_eV": -6.9, "upper_mark_eV": -1.1}}, "states_at_the_fermi_level_per_eV_per_atom": 0.44, "mean_states_per_eV_per_atom_in_ranges_from_the_fermi_level": {"−1.5 to 0 eV": 1.01, "−0.3 to 0 eV": 0.52, "0 to 0.3 eV": 0.36, "0 to 1.5 eV": 0.35}, "shares_at_the_fermi_level_percent": {"Pd 4d": 59, "Se 4p": 22, "Al 3p": 5, "the rest": 13}, "states_at_the_fermi_level_per_eV_per_atom_of_its_element": {"Pd 4d": 0.35, "Al 3p": 0.25, "Se 4p": 0.54}}, "structure": {"cell": {"a": 14.287, "b": 4.131, "c": 6.371, "beta": 114.08}, "sites": [["Pd", "4i", 0.0894, 0, 0.452], ["Pd", "4i", 0.1738, 0, 0.9608], ["Pd", "4i", 0.3232, 0, 0.722], ["Pd", "4i", 0.468, 0, 0.1912], ["Al", "2a", 0, 0, 0], ["Se", "4i", 0.3268, 0, 0.3272]], "relaxed_in": "r²SCAN", "starting_structure": "a calculated one from the Alexandria database"}, "ground_state": {"method": "r²SCAN", "program": "our DFT code", "energy_above_hull_meV_per_atom": 52, "magnetic_order": "none"}, "notes_on_the_results": {"notes": ["Within 1.5 eV of the Fermi level the density of states, per eV and atom and averaged over about 0.1 eV, is highest (1.58) at the lower end of that range. Within 1.5 eV of the Fermi level it is lowest (0.18) at +1.45 eV.", "The remaining notes are on the crystal's structure and ground state.", "Started from a learned potential's guess instead, DFT relaxes the crystal into another form, with space group C2/m and 15.76 Å³ per atom, which is 11 meV per atom lower, and which the energy above the hull doesn't count."]}, "run_times": {"this_property": ["Our DFT code, r²SCAN single point with density of states (11 atoms, 486 k-points, 3,468-point k-mesh for the density of states): 62 s on 16 vCPUs (AMD EPYC)."]}}